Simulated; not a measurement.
{"material": "amorphous Ga₀.₉Hf₀.₁O₁.₁₃N₀.₂₈ on In₂AsP", "family": "amorphous insulators on silicon, germanium and other cubic channels", "design": {"channel": "In2AsP", "host": "Ga", "guest": "Hf", "share": 0.1, "nitrogen": 0.2}, "what": "one periodic stack of amorphous Ga₀.₉Hf₀.₁O₁.₁₃N₀.₂₈ and In₂AsP(001), with two interfaces", "formula": "Ga67Hf7In48As20N23O92P20", "method": "A stack is periodic, with two abrupt interfaces on In₂AsP(001), and has no native oxide, interlayer, hydrogen or fixed charge. Both of the channel's faces end in In. The insulator has just enough extra anions to take the electrons of the faces' cut bonds. The channel is an unstrained, ordered cell of eight atoms, and not a random alloy. The insulator was melted and quenched between the faces by the learned potential PET-MAD, with every mass set to 25 u, under restraints that keep the channel whole, its back bonds free of anions, the anions apart and the film unpolarised. Then r²SCAN relaxed it for up to about eight steps at one k-point, with the channel's inner planes held, and lined up the two sides by the potentials at their atoms. The insulator's edges are medians over 6 cells of the glass alone, which PET-MAD quenched and r²SCAN relaxed. They are from PBE0 with 1/ε∞ of exact exchange, in one snapshot of PET-MAD's zero-point and 300 K vibrations. The channel's edges are HSE06's at r²SCAN's lattice, with the valence edge raised as spin–orbit coupling raises r²SCAN's. The code is our DFT code, but for the channel's lattice and spin–orbit shift and the glass's ε∞, which are VASP's.", "check_against_measurements": {"summary": "This method failed its check, against internal photoemission from one group on 12 channels and photoemission from seven groups on silicon. Between channels, a change in the insulator's conduction edge over the channel's valence edge was 0.68 eV off (root mean square), where 0.5 was allowed and predicting no change gives 0.70. A change of insulator was 0.69 eV off for electrons, against 0.64, and 0.87 for holes, against 0.92. Without silica, both were about twice as far off as predicting no change. Against internal photoemission, the conduction edges of insulators other than silica lay 0.5 eV too low on silicon, on average, and 0.5 eV too high on germanium. Barriers for holes were 0.7 eV too high on average, and Al₂O₃'s and HfO₂'s on silicon 0.9 to 2.3 eV too high. Nine of the alloy channels weren't compared, SiGe among them. The channel's gap, which the barrier for electrons subtracts, is unchecked, as are the density, the permittivity and the bonds.", "properties": {}}, "caveats": ["The potential feels no long-range field, and it sets where the ions near the interface end up, and so the interface's dipole. Melting eight pairs again in r²SCAN moved their mean barriers by up to 0.7 eV, and the standard errors leave that out.", "A stack has a gap if r²SCAN gives it over 0.3 eV at its one k-point. The others are averaged in, and the mean is unsound if they are the majority.", "By our own rule, a cell is partly crystallised if its cations' strongest Bragg peak is over half a perfect crystal's. Glassy ones have 0.15 to 0.4 of it, and some lie between.", "The hybrid's gaps of these glasses can miss those of real films by about 2 eV either way. Silica's is 9.9 eV against a measured 8.9 (Afanas'ev and Stesmans, 2000)."], "this_stack": {"electron_barrier_ev": 1.282, "hole_barrier_ev": 1.899, "r2scan_gap_at_one_k_point_ev": 1.306}, "mean_of_all_stacks": {"electron_barrier_ev": 1.243, "hole_barrier_ev": 1.94, "percent_with_a_gap": 100.0}, "partly_crystallised": false, "strongest_bragg_peak_of_the_cations": 0.192, "mean_atom_of_the_channel_faces": {"bonds_to_insulator_anions": 2.312, "bonds_to_insulator_cations": 0.438, "bonds_along_the_face": 0.0, "share_with_under_four_bonds": 0.0}, "largest_force_left_ev_angstrom": 0.088, "quench_ps": 14.4, "structure_from_learned_potential": {"lattice_angstrom": [[12.012, 0.0, 0.0], [0.0, 12.012, 0.0], [0.0, 0.0, 35.07]], "sites_fractional": [["In", 0.0167, 0.0031, 0.4293], ["In", 0.2133, 0.2644, 0.4341], ["In", 0.0352, 0.5355, 0.4293], ["In", 0.2471, 0.7803, 0.4323], ["In", 0.4685, 0.9907, 0.4159], ["In", 0.7164, 0.2174, 0.4231], ["In", 0.4997, 0.4476, 0.4392], ["In", 0.7408, 0.759, 0.4223], ["P", 0.1218, 0.3894, 0.3856], ["As", 0.3492, 0.146, 0.3857], ["P", 0.1257, 0.8783, 0.3817], ["As", 0.3773, 0.6122, 0.3968], ["P", 0.6229, 0.3694, 0.3851], ["As", 0.8765, 0.1178, 0.3876], ["P", 0.6179, 0.8785, 0.3796], ["As", 0.8724, 0.6223, 0.3869], ["In", 0.0034, 0.252, 0.3436], ["In", 0.2448, 0.0037, 0.3412], ["In", 0.0025, 0.7491, 0.3424], ["In", 0.2564, 0.5069, 0.3443], ["In", 0.4984, 0.2471, 0.3426], ["In", 0.7458, 0.9994, 0.3408], ["In", 0.4957, 0.7367, 0.3447], ["In", 0.7441, 0.4981, 0.3426], ["P", 0.125, 0.125, 0.2997], ["As", 0.375, 0.375, 0.2997], ["P", 0.125, 0.625, 0.2997], ["As", 0.375, 0.875, 0.2997], ["P", 0.625, 0.125, 0.2997], ["As", 0.875, 0.375, 0.2997], ["P", 0.625, 0.625, 0.2997], ["As", 0.875, 0.875, 0.2997], ["In", 0.004, 0.0, 0.2569], ["In", 0.246, 0.25, 0.2569], ["In", 0.004, 0.5, 0.2569], ["In", 0.246, 0.75, 0.2569], ["In", 0.504, 0.0, 0.2569], ["In", 0.746, 0.25, 0.2569], ["In", 0.504, 0.5, 0.2569], ["In", 0.746, 0.75, 0.2569], ["P", 0.125, 0.375, 0.2141], ["As", 0.375, 0.125, 0.2141], ["P", 0.125, 0.875, 0.2141], ["As", 0.375, 0.625, 0.2141], ["P", 0.625, 0.375, 0.2141], ["As", 0.875, 0.125, 0.2141], ["P", 0.625, 0.875, 0.2141], ["As", 0.875, 0.625, 0.2141], ["In", 0.004, 0.25, 0.1713], ["In", 0.246, 0.0, 0.1713], ["In", 0.004, 0.75, 0.1713], ["In", 0.246, 0.5, 0.1713], ["In", 0.504, 0.25, 0.1713], ["In", 0.746, 0.0, 0.1713], ["In", 0.504, 0.75, 0.1713], ["In", 0.746, 0.5, 0.1713], ["P", 0.125, 0.125, 0.1284], ["As", 0.375, 0.375, 0.1284], ["P", 0.125, 0.625, 0.1284], ["As", 0.375, 0.875, 0.1284], ["P", 0.625, 0.125, 0.1284], ["As", 0.875, 0.375, 0.1284], ["P", 0.625, 0.625, 0.1284], ["As", 0.875, 0.875, 0.1284], ["In", 0.0075, 0.9932, 0.0819], ["In", 0.2604, 0.2371, 0.0827], ["In", 0.0111, 0.4963, 0.0863], ["In", 0.2468, 0.7456, 0.0828], ["In", 0.4959, 0.0076, 0.0835], ["In", 0.7468, 0.2448, 0.0855], ["In", 0.5106, 0.4884, 0.0865], ["In", 0.7516, 0.748, 0.0888], ["P", 0.1357, 0.3721, 0.0444], ["As", 0.3804, 0.1252, 0.0306], ["P", 0.1224, 0.8626, 0.0351], ["As", 0.3726, 0.6, 0.0427], ["P", 0.6121, 0.3539, 0.0417], ["As", 0.8749, 0.125, 0.0379], ["P", 0.6398, 0.8838, 0.0505], ["As", 0.88, 0.6257, 0.0453], ["In", 0.0152, 0.2554, 0.0004], ["In", 0.2783, 0.9477, 0.9908], ["In", 0.0023, 0.7235, 0.9923], ["In", 0.2375, 0.4866, 0.9934], ["In", 0.4944, 0.2789, 0.9735], ["In", 0.708, 0.0421, 0.9978], ["In", 0.5289, 0.7298, 0.0194], ["In", 0.7674, 0.4658, 0.0155], ["Hf", 0.0458, 0.4752, 0.608], ["O", 0.8611, 0.8571, 0.4569], ["O", 0.3281, 0.7816, 0.8603], ["O", 0.3447, 0.9884, 0.5863], ["O", 0.7621, 0.6799, 0.6769], ["Ga", 0.1539, 0.2469, 0.6712], ["Ga", 0.5858, 0.5349, 0.9445], ["O", 0.5522, 0.511, 0.6287], ["O", 0.212, 0.6023, 0.8071], ["Ga", 0.9115, 0.5192, 0.5104], ["N", 0.7307, 0.9338, 0.8235], ["Hf", 0.519, 0.3659, 0.6086], ["N", 0.9052, 0.3432, 0.6089], ["O", 0.0039, 0.7257, 0.7655], ["Ga", 0.9427, 0.0072, 0.6369], ["Ga", 0.7927, 0.4466, 0.7407], ["O", 0.7224, 0.4701, 0.9559], ["O", 0.1262, 0.0874, 0.7467], ["Ga", 0.5265, 0.9754, 0.6474], ["O", 0.0646, 0.6584, 0.6006], ["Ga", 0.3587, 0.0746, 0.8276], ["O", 0.2644, 0.1787, 0.8056], ["Ga", 0.4015, 0.2138, 0.6852], ["N", 0.3783, 0.8844, 0.4514], ["Ga", 0.9864, 0.7635, 0.4775], ["O", 0.2231, 0.3939, 0.9409], ["O", 0.4073, 0.5917, 0.8382], ["O", 0.0295, 0.263, 0.5387], ["Ga", 0.247, 0.6523, 0.8529], ["Ga", 0.4734, 0.0079, 0.5569], ["O", 0.8054, 0.0837, 0.6422], ["O", 0.936, 0.0677, 0.5037], ["Hf", 0.7781, 0.0231, 0.7009], ["Ga", 0.4317, 0.7043, 0.5481], ["N", 0.8945, 0.7215, 0.9443], ["Ga", 0.9476, 0.2144, 0.5809], ["O", 0.3824, 0.3072, 0.6365], ["Ga", 0.5158, 0.3478, 0.7533], ["O", 0.5922, 0.0212, 0.5966], ["Ga", 0.2693, 0.3382, 0.6012], ["O", 0.5502, 0.992, 0.8851], ["Ga", 0.1178, 0.1742, 0.5063], ["O", 0.165, 0.8909, 0.6157], ["O", 0.6637, 0.758, 0.6112], ["Ga", 0.4819, 0.8226, 0.4833], ["Ga", 0.6262, 0.8071, 0.5625], ["Ga", 0.342, 0.4454, 0.911], ["N", 0.822, 0.8568, 0.7303], ["Ga", 0.8149, 0.5458, 0.6589], ["O", 0.8804, 0.3315, 0.7613], ["Hf", 0.7451, 0.2089, 0.7652], ["O", 0.4061, 0.3814, 0.5665], ["O", 0.1573, 0.5339, 0.7286], ["O", 0.3072, 0.3954, 0.858], ["Ga", 0.7435, 0.8814, 0.4919], ["O", 0.5034, 0.1125, 0.6656], ["O", 0.003, 0.2385, 0.6879], ["O", 0.6227, 0.6732, 0.9686], ["N", 0.6624, 0.9121, 0.9601], ["O", 0.4541, 0.1761, 0.8551], ["Ga", 0.0004, 0.1039, 0.7221], ["O", 0.1503, 0.0487, 0.5354], ["O", 0.303, 0.5996, 0.9039], ["Ga", 0.9063, 0.3347, 0.6643], ["Ga", 0.5636, 0.162, 0.487], ["N", 0.9559, 0.9855, 0.6894], ["O", 0.0802, 0.894, 0.4707], ["O", 0.9906, 0.5219, 0.7932], ["N", 0.5028, 0.3269, 0.4859], ["O", 0.8676, 0.0993, 0.7504], ["Hf", 0.4828, 0.6931, 0.8728], ["O", 0.6484, 0.2659, 0.6288], ["Ga", 0.2, 0.3024, 0.8349], ["O", 0.1984, 0.4636, 0.5733], ["Ga", 0.0301, 0.1724, 0.8613], ["N", 0.2584, 0.2817, 0.7091], ["Ga", 0.427, 0.0977, 0.9015], ["Ga", 0.7382, 0.7204, 0.729], ["N", 0.3895, 0.4222, 0.7674], ["O", 0.7854, 0.4547, 0.8405], ["O", 0.5476, 0.3952, 0.8268], ["O", 0.6359, 0.3689, 0.5636], ["O", 0.8865, 0.6521, 0.4896], ["O", 0.0164, 0.0869, 0.5994], ["O", 0.1036, 0.684, 0.8859], ["O", 0.8573, 0.3098, 0.9095], ["Ga", 0.7985, 0.1228, 0.5147], ["O", 0.0016, 0.4891, 0.5524], ["O", 0.1059, 0.138, 0.4544], ["O", 0.7174, 0.2385, 0.4875], ["O", 0.6425, 0.1812, 0.9602], ["O", 0.0202, 0.4475, 0.4805], ["O", 0.3886, 0.1199, 0.7323], ["Ga", 0.7591, 0.8127, 0.6469], ["Ga", 0.0041, 0.368, 0.79], ["O", 0.7255, 0.8157, 0.8983], ["O", 0.8646, 0.6971, 0.8432], ["O", 0.1032, 0.6819, 0.4523], ["Ga", 0.6503, 0.4451, 0.8629], ["O", 0.7671, 0.8403, 0.5437], ["Ga", 0.4025, 0.4537, 0.8185], ["O", 0.7955, 0.4333, 0.5266], ["N", 0.4987, 0.8623, 0.5382], ["O", 0.1145, 0.1742, 0.9624], ["N", 0.2195, 0.3015, 0.4958], ["O", 0.4594, 0.794, 0.9176], ["O", 0.2102, 0.1251, 0.6469], ["Ga", 0.7187, 0.8986, 0.7709], ["N", 0.6384, 0.7743, 0.4729], ["O", 0.1888, 0.5416, 0.6436], ["Ga", 0.1953, 0.6894, 0.9296], ["O", 0.2259, 0.8382, 0.9386], ["Ga", 0.5803, 0.2405, 0.8362], ["O", 0.7992, 0.1658, 0.5661], ["O", 0.1399, 0.6224, 0.9724], ["Ga", 0.6585, 0.3014, 0.6814], ["Ga", 0.042, 0.9611, 0.5163], ["O", 0.1292, 0.3338, 0.6273], ["Ga", 0.7434, 0.7914, 0.8477], ["N", 0.055, 0.7422, 0.6839], ["Ga", 0.1053, 0.5973, 0.6838], ["Ga", 0.5067, 0.0684, 0.7605], ["Ga", 0.8949, 0.8208, 0.5697], ["N", 0.78, 0.4128, 0.6859], ["O", 0.1564, 0.3536, 0.7817], ["Ga", 0.3255, 0.8828, 0.9009], ["Ga", 0.688, 0.9673, 0.91], ["Hf", 0.1988, 0.0669, 0.5955], ["O", 0.422, 0.8476, 0.9967], ["O", 0.9357, 0.5122, 0.9012], ["Ga", 0.9517, 0.6673, 0.8969], ["N", 0.4647, 0.1308, 0.5259], ["O", 0.517, 0.3202, 0.6999], ["Ga", 0.9725, 0.8296, 0.7176], ["N", 0.9034, 0.8509, 0.6209], ["N", 0.4572, 0.9838, 0.8009], ["N", 0.7828, 0.0795, 0.8982], ["O", 0.999, 0.8227, 0.5334], ["Ga", 0.5644, 0.9361, 0.8346], ["Ga", 0.6344, 0.6056, 0.6005], ["O", 0.44, 0.6701, 0.4955], ["O", 0.5596, 0.2111, 0.7782], ["Ga", 0.2492, 0.1701, 0.7511], ["O", 0.5812, 0.1141, 0.4379], ["O", 0.9135, 0.3956, 0.9871], ["O", 0.6357, 0.5082, 0.4747], ["O", 0.3712, 0.2161, 0.9312], ["O", 0.961, 0.0593, 0.8413], ["N", 0.5865, 0.6485, 0.5524], ["O", 0.9707, 0.5071, 0.6618], ["Ga", 0.0577, 0.7868, 0.633], ["Ga", 0.7431, 0.7656, 0.949], ["Ga", 0.1079, 0.6108, 0.7723], ["O", 0.4358, 0.8581, 0.6444], ["Ga", 0.322, 0.8488, 0.6111], ["O", 0.5949, 0.5675, 0.8909], ["Ga", 0.1079, 0.398, 0.5233], ["O", 0.671, 0.3691, 0.7556], ["Ga", 0.729, 0.2149, 0.9148], ["Ga", 0.6481, 0.3818, 0.5087], ["O", 0.1684, 0.2083, 0.8808], ["Ga", 0.5055, 0.8897, 0.9554], ["O", 0.3948, 0.9933, 0.9419], ["Ga", 0.6021, 0.6373, 0.4989], ["O", 0.7787, 0.5433, 0.6067], ["O", 0.6574, 0.0302, 0.7479], ["Ga", 0.6993, 0.1291, 0.6075], ["O", 0.6343, 0.7723, 0.7614], ["Ga", 0.2543, 0.4091, 0.7424], ["Ga", 0.9036, 0.3962, 0.8656], ["O", 0.728, 0.1804, 0.8219], ["Hf", 0.3745, 0.2742, 0.5246], ["O", 0.6925, 0.022, 0.501], ["N", 0.0185, 0.3179, 0.8405], ["Ga", 0.2152, 0.2383, 0.9318], ["N", 0.4598, 0.4419, 0.9486], ["O", 0.6711, 0.9227, 0.6689], ["O", 0.261, 0.2115, 0.5705], ["O", 0.8022, 0.5945, 0.754], ["Ga", 0.7837, 0.4034, 0.5791], ["Ga", 0.8092, 0.0605, 0.8461], ["O", 0.3134, 0.0167, 0.8744], ["Ga", 0.8654, 0.436, 0.9402], ["O", 0.6345, 0.3014, 0.885], ["Ga", 0.2208, 0.6136, 0.5969], ["Ga", 0.8967, 0.6422, 0.7946], ["N", 0.3209, 0.7153, 0.5829], ["O", 0.7297, 0.1895, 0.7057], ["O", 0.5854, 0.7761, 0.8401]]}, "structure_after_r2scan": {"lattice_angstrom": [[12.012, 0.0, 0.0], [0.0, 12.012, 0.0], [0.0, 0.0, 35.07]], "sites_fractional": [["In", 0.0028, 0.0022, 0.4341], ["In", 0.215, 0.2593, 0.4322], ["In", 0.0367, 0.5393, 0.4266], ["In", 0.243, 0.7954, 0.4358], ["In", 0.4722, 0.9963, 0.417], ["In", 0.7171, 0.224, 0.4234], ["In", 0.5035, 0.4584, 0.4408], ["In", 0.7431, 0.7649, 0.4228], ["P", 0.1246, 0.3901, 0.3847], ["As", 0.3509, 0.146, 0.3847], ["P", 0.1195, 0.8842, 0.3838], ["As", 0.3755, 0.6187, 0.399], ["P", 0.6219, 0.3755, 0.3856], ["As", 0.8758, 0.1216, 0.3885], ["P", 0.6182, 0.8815, 0.3799], ["As", 0.8713, 0.6259, 0.3869], ["In", 0.0038, 0.2523, 0.3438], ["In", 0.2424, 0.0018, 0.3417], ["In", 0.0043, 0.7512, 0.3428], ["In", 0.2602, 0.5102, 0.3446], ["In", 0.5009, 0.2499, 0.3427], ["In", 0.7478, 0.0019, 0.3412], ["In", 0.4956, 0.7372, 0.3454], ["In", 0.7451, 0.4994, 0.3426], ["P", 0.125, 0.125, 0.2997], ["As", 0.375, 0.375, 0.2997], ["P", 0.125, 0.625, 0.2997], ["As", 0.375, 0.875, 0.2997], ["P", 0.625, 0.125, 0.2997], ["As", 0.875, 0.375, 0.2997], ["P", 0.625, 0.625, 0.2997], ["As", 0.875, 0.875, 0.2997], ["In", 0.004, 0.0, 0.2569], ["In", 0.246, 0.25, 0.2569], ["In", 0.004, 0.5, 0.2569], ["In", 0.246, 0.75, 0.2569], ["In", 0.504, 0.0, 0.2569], ["In", 0.746, 0.25, 0.2569], ["In", 0.504, 0.5, 0.2569], ["In", 0.746, 0.75, 0.2569], ["P", 0.125, 0.375, 0.2141], ["As", 0.375, 0.125, 0.2141], ["P", 0.125, 0.875, 0.2141], ["As", 0.375, 0.625, 0.2141], ["P", 0.625, 0.375, 0.2141], ["As", 0.875, 0.125, 0.2141], ["P", 0.625, 0.875, 0.2141], ["As", 0.875, 0.625, 0.2141], ["In", 0.004, 0.25, 0.1713], ["In", 0.246, 0.0, 0.1713], ["In", 0.004, 0.75, 0.1713], ["In", 0.246, 0.5, 0.1713], ["In", 0.504, 0.25, 0.1713], ["In", 0.746, 0.0, 0.1713], ["In", 0.504, 0.75, 0.1713], ["In", 0.746, 0.5, 0.1713], ["P", 0.125, 0.125, 0.1284], ["As", 0.375, 0.375, 0.1284], ["P", 0.125, 0.625, 0.1284], ["As", 0.375, 0.875, 0.1284], ["P", 0.625, 0.125, 0.1284], ["As", 0.875, 0.375, 0.1284], ["P", 0.625, 0.625, 0.1284], ["As", 0.875, 0.875, 0.1284], ["In", 0.0084, 0.9933, 0.0824], ["In", 0.2612, 0.2372, 0.0827], ["In", 0.0093, 0.4982, 0.0866], ["In", 0.2469, 0.7466, 0.0827], ["In", 0.4956, 0.0082, 0.0832], ["In", 0.7468, 0.245, 0.0852], ["In", 0.5093, 0.4898, 0.0858], ["In", 0.7505, 0.749, 0.0888], ["P", 0.1367, 0.3759, 0.0457], ["As", 0.3832, 0.1293, 0.0308], ["P", 0.1235, 0.8663, 0.0357], ["As", 0.3727, 0.6031, 0.0419], ["P", 0.6123, 0.3551, 0.0412], ["As", 0.8782, 0.1268, 0.0383], ["P", 0.6429, 0.888, 0.0505], ["As", 0.8792, 0.6269, 0.0454], ["In", 0.0196, 0.2574, 0.0013], ["In", 0.2808, 0.9547, 0.9917], ["In", 0.0014, 0.7289, 0.9936], ["In", 0.2337, 0.492, 0.9942], ["In", 0.5024, 0.29, 0.9722], ["In", 0.7116, 0.0493, 0.9976], ["In", 0.5302, 0.7343, 0.0194], ["In", 0.7701, 0.4655, 0.0151], ["Hf", 0.0602, 0.4888, 0.6072], ["O", 0.8694, 0.8626, 0.4568], ["O", 0.3329, 0.7903, 0.8621], ["O", 0.3512, 0.0025, 0.5878], ["O", 0.7697, 0.6902, 0.6773], ["Ga", 0.1609, 0.2608, 0.6726], ["Ga", 0.5927, 0.5428, 0.9441], ["O", 0.5624, 0.5203, 0.6293], ["O", 0.2168, 0.6137, 0.8092], ["Ga", 0.9182, 0.5273, 0.511], ["N", 0.735, 0.944, 0.8243], ["Hf", 0.5281, 0.3762, 0.6087], ["N", 0.915, 0.3547, 0.6077], ["O", 0.0081, 0.738, 0.767], ["Ga", 0.9493, 0.0185, 0.6379], ["Ga", 0.8015, 0.4565, 0.74], ["O", 0.7283, 0.4746, 0.9556], ["O", 0.1303, 0.1078, 0.7481], ["Ga", 0.5348, 0.9896, 0.6487], ["O", 0.0741, 0.6669, 0.6024], ["Ga", 0.3639, 0.086, 0.8283], ["O", 0.2697, 0.1908, 0.8071], ["Ga", 0.4094, 0.2288, 0.6865], ["N", 0.3803, 0.8944, 0.4538], ["Ga", 0.9928, 0.7656, 0.4793], ["O", 0.2289, 0.3997, 0.9424], ["O", 0.411, 0.5987, 0.8413], ["O", 0.0264, 0.2603, 0.5347], ["Ga", 0.2502, 0.6619, 0.8552], ["Ga", 0.4799, 0.019, 0.5582], ["O", 0.8126, 0.0969, 0.6432], ["O", 0.9371, 0.0575, 0.5012], ["Hf", 0.7826, 0.0371, 0.7015], ["Ga", 0.4385, 0.717, 0.5499], ["N", 0.8958, 0.7275, 0.9454], ["Ga", 0.9535, 0.224, 0.5802], ["O", 0.3917, 0.3182, 0.6372], ["Ga", 0.5244, 0.3618, 0.7543], ["O", 0.5985, 0.0336, 0.5977], ["Ga", 0.278, 0.3516, 0.6028], ["O", 0.5543, 0.9997, 0.8855], ["Ga", 0.126, 0.1731, 0.5054], ["O", 0.1711, 0.9037, 0.6174], ["O", 0.6721, 0.7699, 0.6119], ["Ga", 0.4873, 0.832, 0.4846], ["Ga", 0.6342, 0.8184, 0.5631], ["Ga", 0.3458, 0.4553, 0.9118], ["N", 0.827, 0.8688, 0.7307], ["Ga", 0.8234, 0.5566, 0.659], ["O", 0.8889, 0.3436, 0.762], ["Hf", 0.7529, 0.223, 0.7664], ["O", 0.4161, 0.3891, 0.5665], ["O", 0.1613, 0.5468, 0.731], ["O", 0.3119, 0.4036, 0.8596], ["Ga", 0.7513, 0.8906, 0.4922], ["O", 0.5109, 0.1257, 0.6674], ["O", 0.0095, 0.2519, 0.6885], ["O", 0.6275, 0.6791, 0.9693], ["N", 0.665, 0.9196, 0.9605], ["O", 0.4608, 0.1852, 0.8562], ["Ga", 0.0052, 0.1187, 0.7228], ["O", 0.1571, 0.0535, 0.5366], ["O", 0.3006, 0.6073, 0.9061], ["Ga", 0.9172, 0.3491, 0.6632], ["Ga", 0.5673, 0.1731, 0.4879], ["N", 0.9627, 0.9985, 0.6905], ["O", 0.0905, 0.8932, 0.4727], ["O", 0.9973, 0.5338, 0.7955], ["N", 0.5085, 0.3365, 0.4867], ["O", 0.8726, 0.1117, 0.7511], ["Hf", 0.4885, 0.7031, 0.8739], ["O", 0.6571, 0.2765, 0.6291], ["Ga", 0.2042, 0.3127, 0.8361], ["O", 0.2183, 0.4832, 0.5799], ["Ga", 0.0338, 0.1842, 0.8627], ["N", 0.2662, 0.297, 0.7101], ["Ga", 0.4324, 0.1048, 0.9021], ["Ga", 0.7468, 0.7302, 0.7295], ["N", 0.3966, 0.4338, 0.7687], ["O", 0.7921, 0.4645, 0.841], ["O", 0.5525, 0.405, 0.8282], ["O", 0.6436, 0.3775, 0.5639], ["O", 0.8884, 0.6636, 0.4945], ["O", 0.0234, 0.0989, 0.6004], ["O", 0.1051, 0.6967, 0.8874], ["O", 0.8668, 0.3159, 0.909], ["Ga", 0.8054, 0.1278, 0.5143], ["O", 0.0255, 0.4916, 0.5488], ["O", 0.109, 0.1352, 0.4543], ["O", 0.7233, 0.246, 0.4881], ["O", 0.651, 0.1913, 0.961], ["O", 0.0079, 0.448, 0.4763], ["O", 0.3946, 0.1359, 0.7338], ["Ga", 0.7671, 0.8242, 0.648], ["Ga", 0.013, 0.3805, 0.7905], ["O", 0.7315, 0.8244, 0.8986], ["O", 0.8675, 0.7059, 0.8439], ["O", 0.1032, 0.6821, 0.4528], ["Ga", 0.657, 0.4549, 0.8634], ["O", 0.7746, 0.8542, 0.5444], ["Ga", 0.407, 0.463, 0.8199], ["O", 0.8041, 0.4418, 0.5277], ["N", 0.505, 0.8732, 0.5395], ["O", 0.1264, 0.1783, 0.9652], ["N", 0.2214, 0.3037, 0.4942], ["O", 0.4632, 0.7991, 0.9195], ["O", 0.2166, 0.1385, 0.6482], ["Ga", 0.7249, 0.9094, 0.7715], ["N", 0.6449, 0.7837, 0.474], ["O", 0.1989, 0.5575, 0.6482], ["Ga", 0.1955, 0.6991, 0.9313], ["O", 0.2297, 0.8472, 0.9402], ["Ga", 0.586, 0.2505, 0.837], ["O", 0.8074, 0.17, 0.5658], ["O", 0.14, 0.6304, 0.9739], ["Ga", 0.6659, 0.3135, 0.6817], ["Ga", 0.0515, 0.9619, 0.5182], ["O", 0.1369, 0.347, 0.6288], ["Ga", 0.7463, 0.8006, 0.8478], ["N", 0.0576, 0.7535, 0.685], ["Ga", 0.1092, 0.6094, 0.686], ["Ga", 0.5131, 0.0815, 0.761], ["Ga", 0.9002, 0.8287, 0.571], ["N", 0.7882, 0.4227, 0.6855], ["O", 0.165, 0.3667, 0.7828], ["Ga", 0.3294, 0.8921, 0.9022], ["Ga", 0.691, 0.9746, 0.9104], ["Hf", 0.2049, 0.08, 0.5971], ["O", 0.4253, 0.856, 0.9984], ["O", 0.9419, 0.5213, 0.902], ["Ga", 0.9535, 0.6771, 0.8975], ["N", 0.4699, 0.143, 0.5276], ["O", 0.5254, 0.3346, 0.7011], ["Ga", 0.9779, 0.8435, 0.7184], ["N", 0.9105, 0.8622, 0.622], ["N", 0.4624, 0.9965, 0.8012], ["N", 0.7879, 0.0862, 0.8994], ["O", 0.0072, 0.8261, 0.5359], ["Ga", 0.5688, 0.9465, 0.8346], ["Ga", 0.6428, 0.6173, 0.6014], ["O", 0.4464, 0.68, 0.4974], ["O", 0.5679, 0.2235, 0.779], ["Ga", 0.2555, 0.1867, 0.7523], ["O", 0.581, 0.1232, 0.4388], ["O", 0.9176, 0.3973, 0.9873], ["O", 0.6418, 0.518, 0.4759], ["O", 0.378, 0.2219, 0.9326], ["O", 0.965, 0.0721, 0.8421], ["N", 0.5937, 0.6602, 0.5536], ["O", 0.9788, 0.5155, 0.6616], ["Ga", 0.064, 0.7974, 0.634], ["Ga", 0.7452, 0.7731, 0.9492], ["Ga", 0.1132, 0.6249, 0.7743], ["O", 0.4418, 0.8744, 0.6468], ["Ga", 0.3287, 0.8641, 0.6133], ["O", 0.6038, 0.579, 0.8912], ["Ga", 0.0991, 0.3918, 0.5154], ["O", 0.6795, 0.3832, 0.7571], ["Ga", 0.7365, 0.2233, 0.915], ["Ga", 0.6558, 0.3905, 0.5092], ["O", 0.1718, 0.2178, 0.8826], ["Ga", 0.5086, 0.8966, 0.9567], ["O", 0.3996, 0.0002, 0.9426], ["Ga", 0.6085, 0.647, 0.5003], ["O", 0.7875, 0.5547, 0.6067], ["O", 0.6615, 0.0378, 0.7481], ["Ga", 0.7075, 0.1397, 0.6077], ["O", 0.6471, 0.7774, 0.7643], ["Ga", 0.2615, 0.424, 0.7433], ["Ga", 0.9116, 0.4075, 0.8656], ["O", 0.7342, 0.1906, 0.823], ["Hf", 0.3778, 0.2848, 0.5253], ["O", 0.6965, 0.03, 0.5008], ["N", 0.0267, 0.3286, 0.841], ["Ga", 0.222, 0.2443, 0.9329], ["N", 0.466, 0.4517, 0.9482], ["O", 0.6786, 0.9343, 0.6697], ["O", 0.2636, 0.2255, 0.5711], ["O", 0.8113, 0.6041, 0.7538], ["Ga", 0.7906, 0.4138, 0.5799], ["Ga", 0.8137, 0.0697, 0.8469], ["O", 0.3185, 0.0258, 0.875], ["Ga", 0.8723, 0.4413, 0.9403], ["O", 0.6418, 0.3115, 0.886], ["Ga", 0.2379, 0.6256, 0.6023], ["Ga", 0.9012, 0.652, 0.7953], ["N", 0.3307, 0.7307, 0.5857], ["O", 0.732, 0.2013, 0.7074], ["O", 0.5881, 0.7872, 0.841]]}, "definitions": "The barrier for holes is the channel's valence edge less the insulator's, and that for electrons is the insulator's conduction edge less the channel's. By our own rule, the glass's valence edge passes over one filled level for every 20 anions, which in oxides usually puts it 0.2 to 0.7 eV under the highest, and with nitrogen can put it further. Its conduction edge passes over up to as many empty levels that are spread over fewer than ten atoms.", "run_times": ["r²SCAN and HSE06 on the channel's crystal in our DFT code (8 atoms): 118 s on 16 vCPUs (AMD EPYC).", "melt, quench and vibrations of the glass with PET-MAD, 6 runs (123 atoms): 2,699 to 3,093 s each on 4 vCPUs (AMD EPYC).", "r²SCAN relaxation of the glass in our DFT code, 6 runs (123 atoms): 178 to 800 s each on 16 vCPUs (AMD EPYC, Intel Xeon).", "levels of the glass in our DFT code, once with HSE06 and twice with dielectric-dependent PBE0, 6 runs (123 atoms): 485 to 1,873 s each on 16 vCPUs (AMD EPYC, Intel Xeon).", "melt and quench of the insulator on the channel with PET-MAD, 10 runs (277 atoms): 645 to 2,672 s each on 16 vCPUs (AMD EPYC, Intel Xeon).", "r²SCAN relaxation of the stack in our DFT code, 10 runs (277 atoms): 356 to 872 s each on 16 vCPUs (Intel Xeon)."]}